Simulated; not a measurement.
{"formula": "Bi2O2Te", "space_group": "I4/mmm", "property": "Seebeck coefficient against doping and temperature", "of": {"carriers": "holes"}, "method": {"name": "Boltzmann equation at a constant relaxation time, on r²SCAN's bands with spin–orbit coupling", "program": "The DFT code and BoltzTraP2 26.3.1", "known_error": "In our tests on six undoped semimetals at 300 K, it had the wrong sign in four, and missed the measured coefficients by 9 to 177 μV/K. In our tests on 18 doped crystals with gaps under 1 eV in r²SCAN, it missed 76 measured coefficients by 24 μV/K in the median, and nine in ten by under 100."}, "notes": ["BoltzTraP2 interpolated the bands from 455 k-points that symmetry leaves distinct, and misses further points near the edges by about 1 meV.", "Each mass is that of one parabolic band with as many holes and the same conductivity or Seebeck coefficient. Those are of the holes alone, and count the undoped crystal's own among them.", "While one sign of carrier conducts, the coefficient depends on how the relaxation time changes with energy, and not on its length. The second set of values has scattering in proportion to the density of states, which in doped crystals missed measurements by more, nearly always falling short, and sometimes had the wrong sign. Among undoped semimetals it had the measured sign in CoSi, NbP, NbAs and TaAs, but on r²SCAN's bands not in Fe₂VAl.", "Doping only moves the Fermi level in the static crystal's bands, which is crude at 10²¹ per cm³. Phonon drag and polarons are left out, and whether the crystal can be so doped or so heated isn't calculated.", "The remaining notes are on the crystal's structure and ground state.", "Without spin–orbit coupling, the gap in r²SCAN of a compound of Pb, Bi or Po can be far wider than the real one, as it is in PbTe and Bi₂Te₃.", "With spin–orbit coupling a gap in r²SCAN is usually too narrow, so it needn't be nearer the real one than the gap without."], "caution": "Some of these results are doubtful; see the notes after them.", "values": {"net_doping_per_cm3": [1e+18, 1e+19, 1e+20, 1e+21], "seebeck_coefficient_microvolt_per_K": {"300 K": [19, 30, 84, 30], "600 K": [-2, 4, 59, 59], "900 K": [-14, -10, 29, 80]}, "seebeck_coefficient_with_scattering_by_density_of_states_microvolt_per_K": {"300 K": [-71, -72, -47, 17], "600 K": [-59, -60, -54, 29], "900 K": [-54, -55, -52, 23]}, "seebeck_coefficient_by_axis_microvolt_per_K": {"a": {"300 K": [40, 51, 98, 30], "600 K": [18, 25, 79, 59], "900 K": [5, 9, 50, 81]}, "c": {"300 K": [-94, -97, -120, 39], "600 K": [-124, -126, -146, 27], "900 K": [-137, -138, -152, -37]}}, "conductivity_over_relaxation_time_1e18_per_ohm_m_s": {"300 K": [8.8, 8.9, 12, 59], "600 K": [15, 15, 16, 57], "900 K": [22, 22, 23, 55]}, "conductivity_over_relaxation_time_by_axis_1e18_per_ohm_m_s": {"a": {"300 K": [11, 11, 17, 88], "600 K": [19, 20, 22, 85], "900 K": [29, 29, 30, 82]}, "c": {"300 K": [4.1, 3.8, 2.3, 1.1], "600 K": [6.5, 6.3, 4.4, 1.2], "900 K": [8.9, 8.7, 6.8, 1.9]}}, "undoped_seebeck_coefficient_microvolt_per_K": {"300 K": 18, "600 K": -3, "900 K": -14}, "undoped_seebeck_coefficient_with_scattering_by_density_of_states_microvolt_per_K": {"300 K": -71, "600 K": -59, "900 K": -54}, "undoped_seebeck_coefficient_by_axis_microvolt_per_K": {"a": {"300 K": 39, "600 K": 17, "900 K": 4}, "c": {"300 K": -94, "600 K": -124, "900 K": -137}}, "undoped_conductivity_over_relaxation_time_1e18_per_ohm_m_s": {"300 K": 8.8, "600 K": 15, "900 K": 22}, "undoped_conductivity_over_relaxation_time_by_axis_1e18_per_ohm_m_s": {"a": {"300 K": 11, "600 K": 19, "900 K": 29}, "c": {"300 K": 4.1, "600 K": 6.6, "900 K": 9.0}}, "undoped_carriers_of_each_sign_per_cm3": {"300 K": 3.9e+19, "600 K": 7.4e+19, "900 K": 1.2e+20}, "fermi_level_below_the_valence_band_top_eV": {"300 K": [-0.02, -0.01, 0.02, 0.22], "600 K": [-0.04, -0.04, 0.0, 0.21], "900 K": [-0.06, -0.06, -0.02, 0.2]}, "conductivity_mass_in_electron_masses": {"300 K": [0.37, 0.37, 0.37, 0.48], "600 K": [0.4, 0.4, 0.41, 0.5], "900 K": [0.44, 0.44, 0.44, 0.53]}, "seebeck_mass_in_electron_masses": {"300 K": [1.7, 1.7, 1.6, 1.0], "600 K": [1.4, 1.4, 1.4, 1.0], "900 K": [1.2, 1.2, 1.2, 1.0]}, "highest_power_factor_over_relaxation_time_1e10_W_per_m_K2_s": {"300 K": 13, "600 K": 26, "900 K": 36}, "doping_at_that_power_factor_per_cm3": {"300 K": 3e+20, "600 K": 5e+20, "900 K": 8e+20}, "seebeck_coefficient_at_that_power_factor_microvolt_per_K": {"300 K": 79, "600 K": 88, "900 K": 87}, "overlap_of_these_bands_eV": 0.08}, "structure": {"cell": {"a": 3.989, "c": 12.79}, "sites": [["Bi", "4e", 0, 0, 0.3458], ["O", "4d", 0, 0.5, 0.25], ["Te", "2a", 0, 0, 0]], "relaxed_in": "r²SCAN", "starting_structure": "a calculated one from the Materials Project"}, "ground_state": {"method": "r²SCAN", "program": "dft", "energy_above_hull_meV_per_atom": 0, "magnetic_order": "none"}, "notes_on_the_results": {"notes": ["The undoped crystal's own electrons and holes change the coefficient by 10 μV/K or more up to 10²⁰ per cm³ at 300 K, up to 10²⁰ at 600 K and up to 10²⁰ at 900 K, and the second set's often at heavier doping and lower temperature too. Those values, of which some even have their sign reversed, hang on the overlap, and on giving electrons and holes the same relaxation time. r²SCAN can close a real gap. HSE06 gives these bands a gap of 0.05 eV.", "The bands have an overlap of 0.08 eV, against a gap of 0.13 eV without spin–orbit coupling. A narrow gap or an overlap can change much with the method, and these results with it.", "Within 0.3 eV of their top, the valence bands have maxima at the zone-boundary point k = (0.5, 0, 0.5) (2 valleys). Here k is in the reciprocal axes of the conventional cell. Valleys with a barrier of under 15 meV between them count as one.", "The undoped values hang on the overlap, and the coefficient above all on the assumption that electrons and holes have the same relaxation time. At 300 K the two sets disagree even in its sign, so the bands alone don't settle it.", "The values without an axis are for grains of all orientations side by side. It can conduct under 5% as well along c as it does at best, so the coefficient there is of little use, and a few carriers of the other sign can set it.", "The highest power factor is sought among the dopings of 10¹⁷ to 10²¹ per cm³ that give the coefficient the carriers' own sign, and leave the Fermi level within 0.5 eV of the overlap. At 300, 600 and 900 K its coefficient is under 100 μV/K in size, so the carriers' own conduction of heat would leave a poor thermoelectric."]}, "run_times": {"this_property": ["r²SCAN+SOC single point with band energies (5 atoms, 200 k-points, bands at 48 k-points): 24 s on 4 vCPUs (AMD EPYC).", "r²SCAN+SOC single point with band energies, 3 runs (5 atoms, 200 k-points): from 13 s (bands at 85 k-points) to 44 s (bands at 236 k-points) on 16 vCPUs, summing to 83 s.", "BoltzTraP2, band interpolation and Boltzmann transport (5 atoms, 3 bands, 455 irreducible k-points): 15 s on 4 vCPUs (Intel Xeon).", "BoltzTraP2, band interpolation and search for valleys (5 atoms, 3 bands, 455 irreducible k-points): 14 s on 4 vCPUs (Intel Xeon).", "Together these used 26 vCPU-minutes."]}}